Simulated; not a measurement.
{"formula": "Mg4B6O12S", "space_group": "I-43m", "property": "electric field gradients and quadrupole couplings", "method": {"name": "r²SCAN", "program": "dft", "known_error": "In our tests on 74 crystals, 83 quadrupole couplings of various elements lay typically 10% from the measured ones, and within 25% four times in five, though small ones can be far off."}, "notes": ["The gradients are for atoms at rest. Vzz is the tensor's principal value of largest size. A coupling is the size of eQVzz/h, for the isotope's tabulated quadrupole moment Q (Stone, IAEA, INDC(NDS)-0833, 2021).", "The remaining notes are on the crystal's structure and ground state.", "The gap in r²SCAN is typically 20 to 30% too narrow, by our tests."], "values": {"sites": {"Mg": {"Vzz_1e21_V_per_m2": -0.178, "asymmetry": 0.0, "isotope": "25Mg", "quadrupole_coupling_size_MHz": 0.856, "highest_NQR_line_MHz": 0.257}, "B": {"Vzz_1e21_V_per_m2": -0.136, "asymmetry": 0.0, "Vzz_axis": "along ⟨100⟩", "isotope": "11B", "quadrupole_coupling_size_MHz": 0.133, "highest_NQR_line_MHz": 0.067}, "O": {"Vzz_1e21_V_per_m2": 9.61, "asymmetry": 0.58, "isotope": "17O", "quadrupole_coupling_size_MHz": 5.95, "highest_NQR_line_MHz": 1.69}, "S": {"Vzz_1e21_V_per_m2": 0.0}}}, "structure": {"cell": {"a": 7.682}, "sites": [["Mg", "8c", 0.1803, 0.1803, 0.1803], ["B", "12d", 0.25, 0.5, 0], ["O", "24g", 0.1451, 0.1451, 0.4303], ["S", "2a", 0, 0, 0]], "relaxed_in": "r²SCAN", "starting_structure": "a guess, made by putting other elements into another crystal's structure, and relaxing or resizing it with learned potentials"}, "ground_state": {"method": "r²SCAN", "program": "dft", "energy_above_hull_meV_per_atom": 0, "magnetic_order": "none"}, "notes_on_the_results": {"notes": ["Among the atoms of B, Vzz lies along 3 different directions.", "By Löwdin's projections, B's p orbital along the axis of Vzz holds 0.59 electrons, and the two across it 0.60 each on average. These counts move charge from anions to cations, so they compare only between sites with like neighbours, and to about 0.03 electron. In our tests an imbalance of under 0.2 electron followed the gradient poorly."]}, "run_times": {"this_property": ["r²SCAN single point with electric field gradients (23 atoms, 6×6×6 k-mesh): 9 s on 4 vCPUs (AMD EPYC).", "r²SCAN single point (23 atoms, 6×6×6 k-mesh): 12 s on 4 vCPUs (AMD EPYC).", "Together these used 84 vCPU-seconds."]}}